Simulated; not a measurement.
{"formula": "Hf7B6CN2", "space_group": "Cmmm", "property": "relaxed structure and formation energy", "method": {"name": "r²SCAN", "program": "dft", "known_error": "On alloys and other crystals with few anions or none in our tests, it missed measured formation enthalpies by 0.05 eV per atom and volumes by 1.5% on average. Its competing phases and elements may have used any of our builds. Put on one zero, their energies agreed within 0.13 meV per atom in nine of ten, but about one magnetic run in fifty ended in another state."}, "notes": ["A learned potential took the relaxation's first steps, and DFT finished it. No distortion of lower symmetry was looked for, except any that an order of spins or orbitals brings, so the crystal may be unstable against one.", "The values with spin–orbit coupling rest on a further run, with no atom moved. All the others leave it out.", "The hull is built from a list of measured and predicted phases of these elements, in the same method. Most of those were relaxed by a learned potential and then loosely by DFT, which in a few left the potential's cell as it was.", "In our tests the cohesive energies of 22 transition metals missed by 0.4 eV per atom on average, and a compound carries its elements' errors in proportion.", "The states at the Fermi level are averaged over about 0.1 eV.", "A label such as Hf1 counts that element's sites, in the structure's order.", "Our list of phases has no other structure of this formula, so none was compared."], "structure": {"cell": {"a": 3.177, "b": 33.939, "c": 3.385}, "sites": [["Hf", "2a", 0, 0, 0], ["Hf", "4i", 0, 0.1302, 0], ["Hf", "4i", 0, 0.2903, 0], ["Hf", "4j", 0, 0.4348, 0.5], ["B", "4j", 0, 0.1828, 0.5], ["B", "4j", 0, 0.2365, 0.5], ["B", "4j", 0, 0.345, 0.5], ["C", "2c", 0.5, 0, 0.5], ["N", "4i", 0, 0.0663, 0]], "relaxed_in": "r²SCAN", "before_relaxation": {"source": "a calculated one, made by putting other elements into a structure from the Materials Project or the Crystallography Open Database and relaxing it with the learned potential PET-OMat", "space_group": "Cmmm", "cell": {"a": 3.182, "b": 34.111, "c": 3.385}, "sites": [["Hf", "2a", 0, 0, 0], ["Hf", "4i", 0, 0.1304, 0], ["Hf", "4i", 0, 0.2902, 0], ["Hf", "4j", 0, 0.435, 0.5], ["B", "4j", 0, 0.1827, 0.5], ["B", "4j", 0, 0.2367, 0.5], ["B", "4j", 0, 0.3446, 0.5], ["C", "2c", 0.5, 0, 0.5], ["N", "4i", 0, 0.0661, 0]]}}, "values": {"formation_energy_eV_per_atom": -1.203, "energy_above_hull_meV_per_atom": 47, "cohesive_energy_eV_per_atom": 7.38, "band_gap_eV": 0.0, "states_at_fermi_level_per_eV_per_atom": 0.26, "unenhanced_sommerfeld_coefficient_mJ_per_K2_per_mol_of_atoms": 0.61, "density_g_per_cm3": 12.32, "volume_Å3_per_atom": 11.41, "magnetic_order": "none", "formation_energy_with_spin_orbit_eV_per_atom": -1.203, "band_gap_with_spin_orbit_eV": 0.0, "states_at_fermi_level_with_spin_orbit_per_eV_per_atom": 0.26, "dimensions_of_bonding": 3, "is_polar": false, "nearest_neighbours_Å": {"B–B": 1.82, "Hf–N": 2.17, "Hf–C": 2.21, "Hf–B": 2.46}, "neighbours": {"Hf1": "2 N at 2.25 Å, 4 C at 2.32 Å and 12 Hf (2 at 3.18, 8 at 3.21 and 2 at 3.39 Å) [HfN₂C₄ octahedron, angles 86 to 94°]", "Hf2": "1 N at 2.17 Å, 6 B (2 at 2.46 and 4 at 2.47 Å) and 10 Hf at 3.13 to 3.39 Å", "Hf3": "12 B (10 at 2.49 and 2 at 2.51 Å) and 8 Hf at 3.13 to 3.39 Å", "Hf4": "1 C at 2.21 Å, 4 N at 2.32 Å, 1 B at 3.05 Å and 12 Hf at 3.18 to 3.39 Å [HfCN₄B octahedron, uneven bonds, angles 86 to 94°]", "B1 and B2": "3 B at 1.82 to 1.85 Å and 6 Hf at 2.46 to 2.49 Å", "B3": "2 B at 1.85 Å (119° apart) and 6 Hf (4 at 2.47 and 2 at 2.51 Å)", "C": "6 Hf (2 at 2.21 and 4 at 2.32 Å)", "N": "6 Hf (1 at 2.17, 1 at 2.25 and 4 at 2.32 Å)"}, "lowest_mixture_of_other_formulas": [{"formula": "HfB2", "space_group": "P6/mmm", "share_of_atoms": 0.516, "formation_energy_eV_per_atom": -1.07, "structure_is_from": "the Materials Project"}, {"formula": "Hf2CN", "space_group": "I4_1/amd", "share_of_atoms": 0.25, "formation_energy_eV_per_atom": -1.568, "structure_is_from": "our own calculations"}, {"formula": "Hf3BN", "space_group": "P2_1/m", "share_of_atoms": 0.156, "formation_energy_eV_per_atom": -1.157, "structure_is_from": "our own calculations"}, {"formula": "Hf3N2", "space_group": "R-3m", "share_of_atoms": 0.078, "formation_energy_eV_per_atom": -1.608, "structure_is_from": "the Materials Project"}], "energy_above_that_mixture_meV_per_atom": 47}, "notes_on_the_results": {"notes": ["Through its 4 C and 2 N, Hf1 shares edges with 12 Hf, and corners with 6 Hf (Hf–N/C–Hf 180°). Through its 1 N, Hf2 shares corners with 5 Hf (Hf–N–Hf 91 to 180°). Through its 1 C and 4 N, Hf4 shares edges with 8 Hf, and corners with 9 Hf (Hf–N/C–Hf 91 to 180°). That count leaves out B.", "The formation energy is relative to hcp Hf, α-rhombohedral B, graphite and N₂ molecules.", "No lower state came from starting with parallel or opposed spins."]}, "run_times": {"relaxation_and_ground_state": ["The learned potential PET-MAD, first guess at the structure, which DFT may not use (16 atoms): 12 s on 4 vCPUs (Intel Xeon).", "r²SCAN single point (16 atoms, 100 k-points, spin-polarised): 55 s on 4 vCPUs (Intel Xeon).", "r²SCAN single point, 12 runs: from 8 s (16 atoms, 480 k-points, light settings) to 4.1 min (32 atoms, 240 k-points, spin-polarised, light settings) on 16 vCPUs, summing to 9.4 min.", "r²SCAN relaxation (16 atoms, 495 k-points, 5 steps): 36 s on 16 vCPUs (Intel Xeon).", "r²SCAN single point with band energies (16 atoms, 480 k-points, bands at 259 k-points): 17 s on 16 vCPUs (AMD EPYC).", "r²SCAN single point with density of states (16 atoms, 135 k-points, 1,080-point k-mesh for the density of states): 23 s on 16 vCPUs (Intel Xeon).", "r²SCAN+SOC single point with density of states (16 atoms, 135 k-points, 1,080-point k-mesh for the density of states): 42 s on 16 vCPUs (AMD EPYC).", "Together these used 3.1 vCPU-hours."]}}